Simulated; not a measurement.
{"formula": "Li2UO4", "space_group": "Pnma", "property": "spin–orbit splittings at the band edges", "method": {"name": "r²SCAN with spin–orbit coupling", "program": "dft", "known_error": "In our tests on 11 semiconductors with no atom heavier than tellurium, r²SCAN's split-off energies were typically 5% under the measured ones (in Carrier and Wei, arXiv:cond-mat/0403409), while its gaps are usually too narrow, and its spin splittings have had only one test against measurement (Sakano et al., arXiv:1205.3005)."}, "notes": ["The bands, and so the gap, were made self-consistent with spin–orbit coupling, with no atom moved.", "The crystal has an inversion, which with time reversal keeps every level twofold, so no band's spins are split.", "Coordinates of k are in the reciprocal axes of the conventional cell.", "The remaining notes are on the crystal's structure and ground state.", "Where empty 5f levels set the gap, that in r²SCAN can be far narrower than a hybrid functional's, and we haven't tested it against measurement.", "With spin–orbit coupling a gap in r²SCAN is usually too narrow, so it needn't be nearer the real one than the gap without."], "values": {"r²SCAN_gap_without_the_coupling_eV": 2.36, "r²SCAN_gap_with_the_coupling_eV": 1.95, "valence_top_at": "zone-boundary point k = (0.5, 0.5, 0.5)", "conduction_bottom_at": "zone-boundary point k = (0.5, 0.5, 0.5)", "valence_spin_splitting_meV": 0, "valence_spin_splitting_coefficient_α_eV_Å": 0, "conduction_spin_splitting_meV": 0, "conduction_spin_splitting_coefficient_α_eV_Å": 0}, "structure": {"cell": {"a": 10.513, "b": 6.061, "c": 5.11}, "sites": [["Li", "4a", 0, 0, 0], ["Li", "4c", 0.0746, 0.25, 0.4566], ["U", "4c", 0.262, 0.25, 0.0114], ["O", "4c", 0.1033, 0.25, 0.8212], ["O", "4c", 0.413, 0.25, 0.2201], ["O", "8d", 0.1636, 0.0142, 0.2653]], "relaxed_in": "r²SCAN", "starting_structure": "a measured one from the Crystallography Open Database"}, "ground_state": {"method": "r²SCAN", "program": "dft", "energy_above_hull_meV_per_atom": 0, "magnetic_order": "none"}, "notes_on_the_results": {"notes": ["Without the coupling, neither edge is a threefold level that lies clear of the other bands, so no split-off energy is given."]}, "run_times": {"this_property": ["r²SCAN+SOC single point with band energies (28 atoms, 36 k-points, with a search for the band edges over many further k-points): 7.1 min on 16 vCPUs (AMD EPYC)."]}}